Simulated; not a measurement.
{"formula": "CsPbMn2Cl8", "space_group": "P-3", "property": "refractive index and optical absorption", "method": {"name": "r²SCAN+U+rVV10 by independent particles, moved to HSE06's gap, without excitons, local fields, phonons or spin–orbit coupling", "program": "dft", "known_error": "We have no test on magnets, and in our tests on 54 other crystals with direct gaps over 1.2 eV, it missed the refractive index measured below the gap by 3% on average."}, "notes": ["HSE06 can hold up moments and open a false gap in a compound that is really a metal, as many with one d electron or a mixed valence are.", "The onsets share the error of HSE06's gap. In our tests on 44 magnetic insulators of 3d metals, HSE06 missed the measured gap, mostly an edge of absorption, by 0.7 eV on average, and was usually too wide.", "Coordinates of k are in the reciprocal axes of the conventional cell.", "The remaining notes are on the crystal's structure and ground state.", "In our tests on five chlorides and bromides, the gap in r²SCAN with a U was up to 1.5 eV too narrow.", "r²SCAN+U+rVV10 can choose the wrong magnetic order, or give one to a crystal that really has none."], "caution": "Some of these results are doubtful; see the notes after them.", "values": {"refractive_index_at_long_wavelengths": 2.43, "electronic_permittivity": 5.91, "refractive_index_at_589_nm": 1.75, "refractive_index_at_589_nm_by_polarisation": {"across c": 1.65, "along c": 1.94}, "birefringence_at_long_wavelengths": 0.299, "birefringence_at_589_nm": 0.286, "abbe_number": null, "onset_of_direct_absorption_at_1_per_μm_eV": 0.82, "onset_above_band_gap_eV": 0.15, "onset_of_direct_absorption_at_10_per_μm_eV": 0.93, "direct_absorption_at_589_nm_per_μm": 9.3, "efficiency_of_an_ideal_solar_cell_0.5_μm_thick_by_direct_absorption_percent": 19.6}, "structure": {"cell": {"a": 6.492, "c": 9.451}, "sites": [["Cs", "1a", 0, 0, 0], ["Pb", "1b", 0, 0, 0.5], ["Mn", "2d", "1/3", "2/3", 0.2455], ["Cl", "2d", "1/3", "2/3", 0.0041], ["Cl", "6g", -0.0171, 0.3263, 0.3237]], "relaxed_in": "r²SCAN+U+rVV10 (U = 1.7 eV on Mn)", "starting_structure": "a calculated one from the Alexandria database"}, "ground_state": {"method": "r²SCAN+U+rVV10", "program": "dft", "energy_above_hull_meV_per_atom": 108, "magnetic_order": "ferromagnetic"}, "notes_on_the_results": {"notes": ["Every transition is moved up by 0.48 eV, which makes the least direct gap 0.75 eV, as in HSE06. The band gap in HSE06 is 0.67 eV, and without phonons nothing is absorbed between the two.", "The transition across r²SCAN+U+rVV10's least direct gap, at a point near k = (0.67, −0.33, 0.33), is forbidden or nearly so: its Kane energy 2|p|²/m is under 0.01 eV. No transition at that point up to 3.0 eV higher has a mean Kane energy of 1 eV.", "The polarisations' onsets lie close together: their spread, from where one reaches 1 per μm to where all do, is 0.03 eV.", "Up to 8 eV, the mean ε₂, smoothed by 0.1 eV, has 5 peaks, of which the lowest in energy and the most prominent are 7.9 at 1.0 eV, 1.5 at 2.1 eV, 1.8 at 5.2 eV and 3.2 at 6.4 eV.", "Light of 589 nm lies above the direct gap, so the index there is the real part of a complex one, which we haven't tested and which can change fast with the wavelength. The mean index doesn't rise from 656 nm to 486, where it is 1.80 and 1.64, so it has no Abbe number.", "Sunlight (AM1.5G) offers 61.1 mA/cm² above the band gap of 0.67 eV, of which a film 500 nm thick on a mirror, with no reflection at its front, absorbs 54.0 by direct transitions. With only the radiative loss of a perfect absorber with that gap, a film's efficiency would be 19.6%. That is as uncertain as the absorption near the edge.", "The shift exceeds the gap that it corrects, so the strength of the absorption near the edge is uncertain. Where that absorption is strong, the index is uncertain too, even at long wavelengths. In a magnet one shift for all transitions is crude, and those within an ion's own shell, which colour many such crystals, are missing. If p, d or f levels of Pb form a band edge, spin–orbit coupling mixes them, which can brighten a weak or forbidden transition, though not one that parity forbids."]}, "run_times": {"this_property": ["HSE06 single point with band energies, 3 runs (12 atoms, 24 k-points, bands at 3 k-points, spin-polarised): 45 to 89 s each on 16 vCPUs (Intel Xeon), summing to 3.1 min.", "PBEsol+U single point, 2 runs (12 atoms, 9 k-points, spin-polarised): 6 to 8 s each on 4 vCPUs (Intel Xeon).", "PBEsol+U search for the lowest filling of the orbitals (12 atoms, 9 k-points, spin-polarised, light settings): 8 s on 4 vCPUs (Intel Xeon).", "r²SCAN+U+rVV10 single point with independent-particle optics (12 atoms, 150 k-points, 75-point k-mesh for the optics, 131 bands, k·p interpolation between the k-points, spin-polarised): 62 s on 16 vCPUs (Intel Xeon).", "r²SCAN+U+rVV10 single point with independent-particle optics (12 atoms, 150 k-points, 1 k-point for the optics, 26 empty bands, spin-polarised): 50 s on 16 vCPUs (Intel Xeon).", "Together these used 81 vCPU-minutes."]}}